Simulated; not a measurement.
{"formula": "Rb2Ba2NpO6", "space_group": "C2/m", "property": "relaxed structure and formation energy", "method": {"name": "r²SCAN", "program": "dft", "known_error": "On compounds of Pa to Cm in our tests, with or without rVV10, it missed over 50 measured formation enthalpies by 0.07 to 0.08 eV per atom and 147 volumes by 2.2% on average."}, "notes": ["A learned potential took the relaxation's first steps, and DFT finished it. No distortion of lower symmetry was looked for, except any that an order of spins or orbitals brings, so the crystal may be unstable against one.", "The values with spin–orbit coupling rest on a further run, with no atom moved and the spins started along c. All the others leave it out. With Pa to Cm we haven't tested the coupling's effect on the formation energy against measurement, and it can differ much between functionals and between programs.", "The hull is built from a list of measured and predicted phases of these elements, in the same method. Most of those were relaxed by a learned potential and then loosely by DFT, which in a few left the potential's cell as it was.", "In our tests the cohesive energies of Th to Cm missed by up to 1 eV per atom.", "A label such as O1 counts that element's sites, in the structure's order.", "The formation energy is relative to bcc Rb, bcc Ba, α-Np and O₂ molecules.", "Our list of phases has no other structure of this formula, so none was compared.", "A partly filled 5f shell has several states in r²SCAN, and a calculation can end in one that is up to 0.1 eV per atom above the lowest, with another gap and another ranking of the magnetic orders.", "The moments on neptunium are the spins alone, without the orbital moment, which opposes the spin and is usually as large or larger. The real moments on neptunium, and their order, may be quite different, or they may vanish.", "Neptunium has no stable isotope, so this crystal is radioactive.", "With spin–orbit coupling a gap in r²SCAN is usually too narrow, so it needn't be nearer the real one than the gap without.", "r²SCAN can choose the wrong magnetic order, or give one to a crystal that really has none."], "caution": "Some of these results are doubtful; see the notes after them.", "structure": {"cell": {"a": 6.683, "b": 11.102, "c": 6.847, "beta": 106.59}, "sites": [["Rb", "4g", 0, 0.1639, 0], ["Ba", "4h", 0, 0.3383, 0.5], ["Np", "2c", 0, 0, 0.5], ["O", "4i", 0.2, 0, 0.3179], ["O", "8j", 0.1821, 0.1387, 0.6689]], "relaxed_in": "r²SCAN", "before_relaxation": {"source": "a calculated one from the Alexandria database", "space_group": "C2/m", "cell": {"a": 6.726, "b": 11.254, "c": 6.946, "beta": 105.62}, "sites": [["Rb", "4g", 0, 0.1592, 0], ["Ba", "4h", 0, 0.3376, 0.5], ["Np", "2c", 0, 0, 0.5], ["O", "4i", 0.2034, 0, 0.3192], ["O", "8j", 0.179, 0.1374, 0.668]]}}, "values": {"formation_energy_eV_per_atom": -2.728, "energy_above_hull_meV_per_atom": 21, "cohesive_energy_eV_per_atom": 5.18, "band_gap_eV": 2.21, "gap_is_direct": false, "least_direct_gap_eV": 2.22, "density_g_per_cm3": 5.31, "volume_Å3_per_atom": 22.13, "magnetic_order": "ferromagnetic", "kind_of_order_is_decided_in_this_method": false, "net_moment_μB_per_formula_unit": 1.0, "formation_energy_with_spin_orbit_eV_per_atom": -2.754, "band_gap_with_spin_orbit_eV": 1.9, "dimensions_of_bonding": 3, "is_polar": false, "nearest_neighbours_Å": {"Np–O": 2.07, "Ba–O": 2.63, "Rb–O": 2.86}, "neighbours": {"Rb": "6 O (2 at 2.86, 2 at 2.88 and 2 at 3.42 Å)", "Ba": "6 O (2 at 2.63 and 4 at 2.71 Å)", "Np": "6 O (2 at 2.07 and 4 at 2.09 Å) [NpO₆ octahedron, angles 85 to 95°]", "O1": "1 Np at 2.07 Å, 2 Ba at 2.71 Å and 2 Rb at 2.86 Å", "O2": "1 Np at 2.09 Å, 2 Ba at 2.63 and 2.71 Å and 2 Rb at 2.88 and 3.42 Å"}, "shortest_distances_of_other_pairs_Å": {"Ba–Ba": 3.59, "Rb–Rb": 3.64, "Ba–Np": 3.76, "Rb–Np": 3.88, "Rb–Ba": 3.93}, "lowest_mixture_of_other_formulas": [{"formula": "Ba3NpO6", "space_group": "P2_1/c", "share_of_atoms": 0.606, "formation_energy_eV_per_atom": -3.199, "structure_is_from": "our own calculations"}, {"formula": "Rb6NpO6", "space_group": "R-3", "share_of_atoms": 0.394, "formation_energy_eV_per_atom": -2.056, "structure_is_by_analogy": true}], "energy_above_that_mixture_meV_per_atom": 21}, "notes_on_the_results": {"notes": ["The lowest orders that were compared lie within 1 meV per magnetic atom of each other, so in this method the crystal would order only below about 10 K, if at all, unless other pairs of spins couple more strongly.", "Through its 6 O, Ba shares edges with 3 Ba and 3 Np. Through its 6 O, Np shares edges with 6 Ba. That count leaves out Rb.", "The magnetic order is undecided, since the lowest states are too close to rank with confidence.", "The band gap is indirect, from Γ to the zone-boundary point k = (0, 1, 0). Both edges of the gap belong to the majority spin. The least direct gap within one spin lies at the zone-boundary point k = (0, 1, 0). r²SCAN puts the filled 5f levels of neptunium too high and the empty ones too low, so the real gap may be much wider than r²SCAN's, as it was by 1.5 to 2 eV in our tests of three dioxides. Here k is in the reciprocal axes of the conventional cell."]}, "run_times": {"relaxation_and_ground_state": ["The learned potential PET-OMat, first guess at the structure, which DFT may not use (11 atoms): 7 s on 4 vCPUs (Intel Xeon).", "r²SCAN single point, 8 runs: from 13 s (11 atoms, 36 k-points, light settings) to 72 s (22 atoms, 18 k-points, spin-polarised, light settings) on 4 vCPUs (Intel Xeon), summing to 5.8 min.", "r²SCAN single point, 11 runs (spin-polarised): from 12 s (22 atoms, 24 k-points, light settings) to 47 s (22 atoms, 18 k-points, light settings) on 16 vCPUs, summing to 4.4 min.", "r²SCAN relaxation (11 atoms, 36 k-points, spin-polarised, 7 steps): 54 s on 16 vCPUs (Intel Xeon).", "r²SCAN single point with band energies, 2 runs (11 atoms, 192 k-points, spin-polarised): 16 s (bands at 26 k-points) and 35 s (bands at 87 k-points) on 16 vCPUs.", "r²SCAN single point with band energies (11 atoms, 3×3×3 k-mesh, bands at 13 k-points, spin-polarised): 37 s on 4 vCPUs (Intel Xeon).", "r²SCAN+SOC single point with band energies, 2 runs (11 atoms, 3×3×3 k-mesh): 41 s (bands at 13 k-points) and 2.7 min (with a search for the band edges over many further k-points) on 16 vCPUs (Intel Xeon).", "Together these used 3.0 vCPU-hours."]}}